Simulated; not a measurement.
{"subject": "BP with Be on 6.25% of the B sites (2.7×10²¹ cm⁻³)", "series": ["Dopants on 6.25% of the B sites of BP (2.7×10²¹ cm⁻³)", "Be on B in BP"], "host": {"name": "BP", "space_group": "F-43m", "conventional_vectors_ang": {"a": [4.536, 0.0, 0.0], "b": [0.0, 4.536, 0.0], "c": [0.0, 0.0, 4.536]}, "about": "Its lattice was relaxed beforehand in our DFT code, with r²SCAN.", "conduction_edge_at": "0.82 of the way from Γ to X", "valence_edge_at": "Γ"}, "cell": {"about": "One neutral dopant in a periodic cell with the undoped lattice, so the dopants form an ordered array, all of them substitutional, with no pairs, clusters or compensating defects. It doesn't show whether so much can be dissolved, or how much of it would be active in a real sample. In particular, one neutral dopant can't form a negative DX centre by taking another's electron.", "formula": "B15P16Be", "nearest_dopants_apart_ang": 7.9, "vectors_ang": [[-4.536, 4.536, 4.536], [4.536, -4.536, 4.536], [4.536, 4.536, -4.536]]}, "structure": {"method": "r²SCAN in VASP 6.6.1 (our patched build), on a k-mesh of 4×4×4, shifted off Γ, with our own optimiser. PBEsol first relaxed 6 starts with no symmetry in a cell of 64 atoms: the dopant on its site, with its neighbours moved out or in, with a bond broken in either of two ways, and shaken. r²SCAN then relaxed the lowest few there, each with the symmetry that it nearly had, and the best once more with no symmetry and a bond stretched. The lowest, and up to three others that might be lower at this concentration, were then relaxed in this cell. A form with less symmetry is taken only if it's lower by about 0.03 eV. In r²SCAN, a dopant whose valence differs from the replaced atom's began with a moment, and unless one is given lost it, or was lower without it. A hybrid's own relaxation, which wasn't run, might trap a carrier that this leaves free.", "site": "B site, beside 4 P", "point_group": "-43m", "keeps_the_site's_symmetry": true, "dopant's_move_ang": 0.0, "bonds_ang": ["P 2.046", "P 2.046", "P 2.046", "P 2.046"], "the_replaced_atom's_bonds_ang": ["P 1.964", "P 1.964", "P 1.964", "P 1.964"], "atoms_near_the_dopant_ang": ["Be 0.000 0.000 0.000", "P 1.181 -1.181 -1.181", "P -1.181 1.181 -1.181", "P -1.181 -1.181 1.181", "P 1.181 1.181 1.181", "B -0.007 -2.283 2.283", "B -0.007 2.283 -2.283", "B -2.283 -0.007 2.283", "B 2.283 2.283 0.007", "B 2.283 0.007 2.283", "B -2.283 2.283 -0.007", "B 0.007 2.283 2.283", "B 0.007 -2.283 -2.283", "B 2.283 -0.007 -2.283", "B 2.283 -2.283 -0.007", "B -2.283 0.007 -2.283", "B -2.283 -2.283 0.007", "P -1.124 1.124 3.401", "P -1.124 -1.124 -3.401", "P -1.124 -3.401 -1.124", "P -1.124 3.401 1.124", "P 1.124 -3.401 1.124", "P -3.401 -1.124 -1.124", "P 1.124 1.124 -3.401", "P 3.401 1.124 -1.124", "P 3.401 -1.124 1.124", "P 1.124 -1.124 3.401", "P -3.401 1.124 1.124", "P 1.124 3.401 -1.124"]}, "lattice_strain": {"method": "r²SCAN in VASP 6.6.1 (our patched build): the doped cell's stress, less the undoped cell's and corrected for the plane waves' cutoff and the forces left on its atoms, over the host's stiffness. This is the strain that would free the cell, to first order, averaged over the dopant's orientations. It includes the free carriers' own effect. The bands below are at the undoped lattice, and the gap's further change is the undoped host's under this strain, in r²SCAN.", "known_error": "Against measured lattices, for 17 dopants in Si, Ge, diamond, GaAs, GaSb and two oxides, the median error in the strain over the dopants' density was 0.25 Å³, or 9%, with every sign right, which passed our check. In those oxides, Nb's in SrTiO₃ was 1% too large, and Sn's in In₂O₃ 37% too small. It has no layered host.", "mean_linear_strain_percent": 0.5, "linear_strain_over_the_dopants'_density_ang3": 1.87, "gap's_further_change_eV": 0.021}, "bands": {"method": "Each method is a self-consistent run in VASP 6.6.1 (our patched build) on the structure above, with a Gaussian smearing of 0.08 eV and no spin–orbit coupling. Our own script unfolds its orbitals by projecting them on the host's Bloch states. A doped cell's band edge is where most of the weight of the host's edge state has gone, so the dopant's own states may lie in the gap beyond it. Where the dopant splits degenerate states, an edge or valley is the mean of those that fold onto one k-point of the cell. Changes are from the same cell with no dopant, and an edge's own shift is against the mean potential at the cores of the host's atoms beyond the dopant's neighbours. A share on an atom is that of the weight within all the atoms' spheres. Carriers count as free where over half of their orbital (or 35%, if that gives a whole number of them) lies on the host's few states nearest the edge, or nearly all on its nearest dozen, and the edge itself holds some. Two filled orbitals that share one such state evenly count as one. The plane waves reach 330 eV, with the PAW files B_GW, Be_GW and P_GW. The undoped host's Fermi surface for that many carriers comes from fine k-meshes of its primitive cell, in the same method, at 0 K, and gives the rigid bands' values. The unfolded band's shift and slope at 4 pairs of k-points then give the values with the dopant, and those with the same carriers in a uniform background in its place. Those points lie away from the array's Bragg planes, on HSE06's surface for the nearest of 0.5, 1, 2 or 3 carriers in the cell. An ordered array also slows an orbital just by mixing in the host's states that it folds nearby, as a random alloy wouldn't. So the slope is divided by that which the same mixture of up to 14 of the nearest would have in the rigid bands. The Fermi level and the edges keep the array's repulsion between those states, except among nearly level ones, whose mean is taken. The optical mass is ne²/ε₀ωp², with ωp unscreened, so a measured plasma edge lies lower by about √ε∞. It has no enhancement by phonons. None of these functionals has the carriers' dynamical screening, which narrows a real doped crystal's gap, and only the hybrid has part of their exchange. The array folds host states near the valence edge onto each other, and the dopant's self-consistent potential mixes them. The scattering potential is the root-mean-square matrix element between those that first become nearly level, about 0.48 eV from the edge and 0.98 Å⁻¹ apart, times the cell's volume. Where a second band is nearly level at the same wavevector, the mean includes the element with it too, which may be zero by symmetry. In the Born approximation the rate of scattering between them goes as its square. It isn't a mobility, and says nothing of scattering between other states. It's left out where the dopant mixes them strongly with further levels.", "known_error": "The masses missed our check against measured plasma energies: for 10 pairs of host and dopant, HSE06's median error was 32%, and the meta-GGAs' 19 to 34%. In HSE06, Mo in In₂O₃ got no mass, and counts as a miss. P in Ge was within 1%, Sn in In₂O₃ about 10% too light, C in GaAs 45% too heavy, and Nb in SrTiO₃ 65% too light. Two labs' masses for Al in ZnO themselves differ by a factor of 1.8. The rise of the absorption edge, or of the Fermi level over the valence edge, missed our check: for 10 donors in oxides and GaN, HSE06's was always above the measured one, by a median of 0.24 eV, or 82%, and the meta-GGAs' by 0.23 to 0.29 eV. It had the right order in 39 of the 41 pairs of one lab's samples that differ by over 0.05 eV. The gap's narrowing by carriers missed our check: for Si in β-Ga₂O₃ and Zn in GaAs, HSE06 gave only about 12% of that inferred from measurements, and the meta-GGAs about 5%. In our tests on F in ZnO and Al in Si, a cutoff of 620 eV with finer grids moved the meta-GGAs' change of gap, Fermi level and mass by at most 1%. For Al in 54 atoms of Si, a finer k-mesh moved HSE06's by 3%, 1% and under 1%. The array's shape matters. For 147 dopants in two shapes of cell, scaled to one concentration, r²SCAN's change of gap differed by a median of 0.012 eV (28% of it), and for one in ten by over 0.04 eV, or more than its own size. Between two shapes of cell, for 120 donors and acceptors in r²SCAN, the dopant's effect on the Fermi level differed by a median of 0.006 eV (2% of its depth), and for one in ten by over 0.04 eV (9%). Its effect on the mass differed by under 4% of the mass for nine in ten.", "HSE06, a screened hybrid": {"k_mesh": "3×3×3, through Γ", "spin": "It was run without spin.", "outcome": "Each dopant gives 1 free hole to the host's valence band, or 2.7×10²¹ cm⁻³.", "undoped_gap_eV": 1.962, "gap_change_eV": -0.186, "conduction_edge": {"shift_eV": 0.18, "weight_kept_percent": 97, "on_the_dopant_percent": 1.8}, "valence_edge": {"shift_eV": 0.366, "weight_kept_percent": 92, "on_the_dopant_percent": 4.7}, "free_holes": {"with_the_dopant": {"fermi_level_below_the_valence_edge_eV": 0.526, "fermi_level_below_the_conduction_edge_eV": 2.302, "optical_mass_in_electron_masses": 0.436, "unscreened_plasma_energy_eV": 2.91}, "undoped_in_a_uniform_background": {"gap_change_eV": -0.044, "fermi_level_below_the_valence_edge_eV": 0.577, "optical_mass_in_electron_masses": 0.43, "unscreened_plasma_energy_eV": 2.93}, "undoped_with_rigid_bands": {"fermi_level_below_the_valence_edge_eV": 0.554, "optical_mass_in_electron_masses": 0.438, "unscreened_plasma_energy_eV": 2.9, "states_at_the_fermi_level_per_eV_cm3": 7.7e+21}}, "band_at_the_fermi_surface": {"slope_over_the_undoped_band's": 1.0, "at_each_pair_of_k_points": [1.02, 1.01, 1.0, 1.0], "with_only_the_seven_nearest_put_down_to_the_array": 0.99, "with_the_array's_own_slowing": 0.94, "weight_kept_percent": 81, "on_the_dopant_percent": 6.1, "mostly_in_its_shell": "p", "on_the_replaced_atom_when_undoped_percent": 2.7}, "scattering_potential_for_holes_eV_ang3": 90.0, "notes": ["The dopant's effect on the Fermi level's depth is uncertain, as another method's note shows."]}, "r²SCAN, a meta-GGA": {"k_mesh": "6×6×6, shifted off Γ", "spin": "It was run without spin.", "outcome": "Each dopant gives 1 free hole to the host's valence band, or 2.7×10²¹ cm⁻³.", "undoped_gap_eV": 1.411, "gap_change_eV": -0.09, "conduction_edge": {"shift_eV": 0.177, "weight_kept_percent": 97, "on_the_dopant_percent": 1.7}, "valence_edge": {"shift_eV": 0.267, "weight_kept_percent": 93, "on_the_dopant_percent": 4.6}, "free_holes": {"with_the_dopant": {"fermi_level_below_the_valence_edge_eV": 0.505, "fermi_level_below_the_conduction_edge_eV": 1.826, "optical_mass_in_electron_masses": 0.451, "unscreened_plasma_energy_eV": 2.86}, "undoped_in_a_uniform_background": {"gap_change_eV": 0.039, "fermi_level_below_the_valence_edge_eV": 0.55, "optical_mass_in_electron_masses": 0.444, "unscreened_plasma_energy_eV": 2.88}, "undoped_with_rigid_bands": {"fermi_level_below_the_valence_edge_eV": 0.552, "optical_mass_in_electron_masses": 0.443, "unscreened_plasma_energy_eV": 2.89, "states_at_the_fermi_level_per_eV_cm3": 7.8e+21}, "rigid_bands'_change_with_spin_orbit_coupling": {"fermi_level's_depth_eV": 0.014, "optical_mass_percent": 1}}, "band_at_the_fermi_surface": {"slope_over_the_undoped_band's": 0.98, "at_each_pair_of_k_points": [0.99, 0.98, 0.98, 0.98], "with_only_the_seven_nearest_put_down_to_the_array": 0.97, "with_the_array's_own_slowing": 0.92, "weight_kept_percent": 81, "on_the_dopant_percent": 5.9, "mostly_in_its_shell": "p", "on_the_replaced_atom_when_undoped_percent": 2.7}, "scattering_potential_for_holes_eV_ang3": 80.0, "notes": ["The dopant's effect on the Fermi level's depth is uncertain. Against the uniform background it's -0.05 eV by the sampled k-points, but -0.09 eV by the two cells' own k-meshes, of a depth of 0.50 eV."]}, "TASK, a meta-GGA made for band gaps": {"k_mesh": "6×6×6, shifted off Γ", "spin": "It was run without spin.", "outcome": "Each dopant gives 1 free hole to the host's valence band, or 2.7×10²¹ cm⁻³.", "undoped_gap_eV": 1.479, "gap_change_eV": -0.091, "conduction_edge": {"shift_eV": 0.19, "weight_kept_percent": 97, "on_the_dopant_percent": 1.6}, "valence_edge": {"shift_eV": 0.281, "weight_kept_percent": 93, "on_the_dopant_percent": 4.2}, "free_holes": {"with_the_dopant": {"fermi_level_below_the_valence_edge_eV": 0.573, "fermi_level_below_the_conduction_edge_eV": 1.961, "optical_mass_in_electron_masses": 0.408, "unscreened_plasma_energy_eV": 3.01}, "undoped_in_a_uniform_background": {"gap_change_eV": 0.04, "fermi_level_below_the_valence_edge_eV": 0.622, "optical_mass_in_electron_masses": 0.401, "unscreened_plasma_energy_eV": 3.04}, "undoped_with_rigid_bands": {"fermi_level_below_the_valence_edge_eV": 0.623, "optical_mass_in_electron_masses": 0.4, "unscreened_plasma_energy_eV": 3.04, "states_at_the_fermi_level_per_eV_cm3": 7e+21}}, "band_at_the_fermi_surface": {"slope_over_the_undoped_band's": 0.98, "at_each_pair_of_k_points": [0.99, 0.98, 0.97, 0.97], "with_only_the_seven_nearest_put_down_to_the_array": 0.97, "with_the_array's_own_slowing": 0.92, "weight_kept_percent": 83, "on_the_dopant_percent": 5.4, "mostly_in_its_shell": "p", "on_the_replaced_atom_when_undoped_percent": 2.6}, "scattering_potential_for_holes_eV_ang3": 84.0, "notes": ["The dopant's effect on the Fermi level's depth is uncertain. Against the uniform background it's -0.05 eV by the sampled k-points, but -0.10 eV by the two cells' own k-meshes, of a depth of 0.57 eV."]}, "LAK, a meta-GGA made for gaps and bonding": {"k_mesh": "6×6×6, shifted off Γ", "spin": "It was run without spin.", "outcome": "Each dopant gives 1 free hole to the host's valence band, or 2.7×10²¹ cm⁻³.", "undoped_gap_eV": 1.767, "gap_change_eV": -0.102, "conduction_edge": {"shift_eV": 0.18, "weight_kept_percent": 97, "on_the_dopant_percent": 1.7}, "valence_edge": {"shift_eV": 0.282, "weight_kept_percent": 92, "on_the_dopant_percent": 4.8}, "free_holes": {"with_the_dopant": {"fermi_level_below_the_valence_edge_eV": 0.505, "fermi_level_below_the_conduction_edge_eV": 2.17, "optical_mass_in_electron_masses": 0.455, "unscreened_plasma_energy_eV": 2.85}, "undoped_in_a_uniform_background": {"gap_change_eV": 0.041, "fermi_level_below_the_valence_edge_eV": 0.554, "optical_mass_in_electron_masses": 0.447, "unscreened_plasma_energy_eV": 2.87}, "undoped_with_rigid_bands": {"fermi_level_below_the_valence_edge_eV": 0.556, "optical_mass_in_electron_masses": 0.445, "unscreened_plasma_energy_eV": 2.88, "states_at_the_fermi_level_per_eV_cm3": 7.8e+21}}, "band_at_the_fermi_surface": {"slope_over_the_undoped_band's": 0.98, "at_each_pair_of_k_points": [0.99, 0.98, 0.97, 0.97], "with_only_the_seven_nearest_put_down_to_the_array": 0.96, "with_the_array's_own_slowing": 0.91, "weight_kept_percent": 80, "on_the_dopant_percent": 6.3, "mostly_in_its_shell": "p", "on_the_replaced_atom_when_undoped_percent": 2.7}, "scattering_potential_for_holes_eV_ang3": 84.0, "notes": ["The dopant's effect on the Fermi level's depth is uncertain. Against the uniform background it's -0.05 eV by the sampled k-points, but -0.10 eV by the two cells' own k-meshes, of a depth of 0.50 eV."]}, "agreement": "The methods agree on the number of free carriers. At the undoped lattice the gap narrows in HSE06, r²SCAN, TASK and LAK. Against the rigid bands', the optical mass changes by no more than 8% in HSE06, r²SCAN, TASK and LAK."}, "run_times": ["PBEsol relaxation of a doped cell in VASP, 6 runs (64 atoms): 103 to 218 s each on 8 vCPUs (AMD EPYC, Intel Xeon).", "r²SCAN relaxation of a doped cell in VASP (64 atoms): 201 s on 16 vCPUs (AMD EPYC).", "r²SCAN relaxation of a doped cell in VASP (64 atoms): 444 s on 32 vCPUs (Intel Xeon).", "r²SCAN relaxation of a doped cell in VASP (32 atoms): 128 s on 8 vCPUs (Intel Xeon).", "r²SCAN bands of the doped cell in VASP (32 atoms): 185 s on 8 vCPUs (Intel Xeon).", "r²SCAN stress of the doped cell in VASP (32 atoms): 233 s on 8 vCPUs (AMD EPYC).", "r²SCAN stress of the undoped cell in VASP (32 atoms): 216 s on 8 vCPUs (AMD EPYC).", "r²SCAN bands of the undoped cell in VASP (32 atoms): 207 s on 8 vCPUs (AMD EPYC).", "r²SCAN bands of the undoped cell with carriers in a uniform background in VASP (32 atoms): 229 s on 8 vCPUs (AMD EPYC).", "TASK bands of the doped cell in VASP (32 atoms): 217 s on 8 vCPUs (AMD EPYC).", "TASK bands of the undoped cell in VASP (32 atoms): 250 s on 8 vCPUs (AMD EPYC).", "TASK bands of the undoped cell with carriers in a uniform background in VASP (32 atoms): 258 s on 8 vCPUs (AMD EPYC).", "LAK bands of the doped cell in VASP (32 atoms): 222 s on 8 vCPUs (AMD EPYC).", "LAK bands of the undoped cell in VASP (32 atoms): 130 s on 8 vCPUs (AMD EPYC).", "LAK bands of the undoped cell with carriers in a uniform background in VASP (32 atoms): 133 s on 8 vCPUs (AMD EPYC).", "HSE06 bands of the doped cell in VASP (32 atoms): 713 s on 32 vCPUs (AMD EPYC).", "HSE06 bands of the undoped cell in VASP (32 atoms): 778 s on 32 vCPUs (AMD EPYC).", "HSE06 bands of the undoped cell with carriers in a uniform background in VASP (32 atoms): 623 s on 32 vCPUs (AMD EPYC)."]}